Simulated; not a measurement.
{"formula": "YTiTaO6", "space_group": "P2_1/c", "property": "relaxed structure and formation energy", "method": {"name": "r²SCAN", "program": "dft", "known_error": "On oxides and halides in our tests, it missed measured formation enthalpies by 0.07 eV per atom and volumes by 1% on average. Its competing phases and elements may have used any of our builds. Put on one zero, their energies agreed within 0.13 meV per atom in nine of ten, but about one magnetic run in fifty ended in another state."}, "notes": ["A learned potential took the relaxation's first steps, and DFT finished it. No distortion of lower symmetry was looked for, except any that an order of spins or orbitals brings, so the crystal may be unstable against one.", "The values with spin–orbit coupling rest on a further run, with no atom moved. All the others leave it out.", "The hull is built from a list of measured and predicted phases of these elements, in the same method. Most of those were relaxed by a learned potential and then loosely by DFT, which in a few left the potential's cell as it was.", "In our tests the cohesive energies of 22 transition metals missed by 0.4 eV per atom on average, and a compound carries its elements' errors in proportion.", "A label such as O1 counts that element's sites, in the structure's order.", "The formation energy is relative to hcp Y (ferromagnetic in r²SCAN, unlike the real metal; the moments lower that metal by about 40 meV per Y atom), ω-Ti (lower in r²SCAN than its usual form), bcc Ta and O₂ molecules.", "Our list of phases has no other structure of this formula, so none was compared.", "In a wide-gap oxide of Ti, V, Nb, Ta, Mo or W, the gap in r²SCAN is typically 0 to 15% below the measured edge of absorption, by our tests."], "values": {"formation_energy_eV_per_atom": -3.487, "energy_above_hull_meV_per_atom": 0, "cohesive_energy_eV_per_atom": 7.24, "band_gap_eV": 3.93, "gap_is_direct": true, "least_direct_gap_eV": 3.93, "density_g_per_cm3": 6.5, "volume_Å3_per_atom": 11.74, "magnetic_order": "none", "formation_energy_with_spin_orbit_eV_per_atom": -3.486, "band_gap_with_spin_orbit_eV": 3.92, "least_direct_gap_with_spin_orbit_eV": 3.92, "dimensions_of_bonding": 3, "is_polar": false, "nearest_neighbours_Å": {"Ti–O": 1.76, "Ta–O": 1.84, "Y–O": 2.27}, "neighbours": {"Y": "8 O at 2.27 to 2.57 Å", "Ti": "6 O (5 at 1.76 to 2.06 and 1 at 2.33 Å) [TiO₆ octahedron, uneven bonds, angles 72 to 104°]", "Ta": "6 O at 1.84 to 2.21 Å [TaO₆ octahedron, uneven bonds, angles 73 to 103°]", "O1 and O6": "1 Ta at 1.97 to 2.08 Å, 1 Ti at 1.93 to 2.06 Å and 2 Y at 2.31 to 2.57 Å", "O2": "1 Ti at 1.76 Å and 2 Y at 2.27 and 2.36 Å", "O3": "2 Ta at 1.93 and 2.21 Å and 1 Ti at 2.06 Å", "O4": "2 Ti at 1.90 and 2.33 Å and 1 Ta at 1.99 Å", "O5": "1 Ta at 1.84 Å and 2 Y at 2.30 and 2.37 Å"}, "shortest_distances_of_other_pairs_Å": {"Ti–Ta": 3.29, "Y–Ti": 3.31, "Y–Ta": 3.37, "Y–Y": 3.63, "Ta–Ta": 3.66, "Ti–Ti": 3.74}, "lowest_mixture_of_other_formulas": [{"formula": "YTaO4", "space_group": "P2/c", "share_of_atoms": 0.667, "formation_energy_eV_per_atom": -3.563, "structure_is_from": "the Materials Project"}, {"formula": "TiO2", "space_group": "I4_1/amd", "share_of_atoms": 0.333, "formation_energy_eV_per_atom": -3.326, "structure_is_from": "the Materials Project"}], "energy_above_that_mixture_meV_per_atom": -3}, "structure": {"cell": {"a": 5.186, "b": 14.627, "c": 5.573, "beta": 90.4}, "sites": [["Y", "4e", 0.2463, 0.0002, 0.2328], ["Ti", "4e", 0.1831, 0.6646, 0.187], ["Ta", "4e", 0.3217, 0.1691, 0.6776], ["O", "4e", 0.034, 0.0926, 0.5598], ["O", "4e", 0.0838, 0.5871, 0.41], ["O", "4e", 0.1483, 0.2396, 0.3662], ["O", "4e", 0.3566, 0.7419, 0.861], ["O", "4e", 0.4159, 0.0852, 0.9089], ["O", "4e", 0.4656, 0.5932, 0.0661]], "relaxed_in": "r²SCAN", "before_relaxation": {"source": "a guess, made by putting other elements into another crystal's structure, and relaxing or resizing it with learned potentials", "space_group": "P2_1/c", "cell": {"a": 5.187, "b": 14.623, "c": 5.578, "beta": 90.41}, "sites": [["Y", "4e", 0.246, 0.0003, 0.2324], ["Ti", "4e", 0.1863, 0.6642, 0.187], ["Ta", "4e", 0.3195, 0.1694, 0.6797], ["O", "4e", 0.0343, 0.0925, 0.5595], ["O", "4e", 0.0845, 0.5872, 0.4102], ["O", "4e", 0.1471, 0.2394, 0.3677], ["O", "4e", 0.358, 0.7416, 0.8608], ["O", "4e", 0.4153, 0.0848, 0.909], ["O", "4e", 0.466, 0.593, 0.065]]}}, "notes_on_the_results": {"notes": ["Through its 8 O, Y shares edges with 4 Y, 2 Ti and 2 Ta, and corners with 2 Ti and 2 Ta. Through its 6 O, Ti shares edges with 2 Y and 2 Ta, and corners with 2 Y, 2 Ti (Ti–O–Ti 124°) and 2 Ta. Through its 6 O, Ta shares edges with 2 Y and 2 Ti, and corners with 2 Y, 2 Ti and 2 Ta (Ta–O–Ta 124°).", "The TiO₂ in the mixture lies 14 meV per atom below its usual form, which is in space group P4_2/mnm (COD 9001681).", "The relaxed crystal is itself among the listed phases, one built by analogy with a form of HoTiTaO₆.", "No moments survive from a start with parallel spins.", "The band gap is direct, at Γ."]}, "run_times": {"relaxation_and_ground_state": ["The learned potential PET-MAD, first guess at the structure, which DFT may not use (36 atoms): 12 s on 4 vCPUs (AMD EPYC).", "r²SCAN single point, 2 runs (36 atoms): 12 s (100 k-points) and 13 s (24 k-points, spin-polarised) on 16 vCPUs (AMD EPYC).", "r²SCAN single point (36 atoms, 16 k-points): 21 s on 4 vCPUs (AMD EPYC).", "r²SCAN relaxation (36 atoms, 24 k-points, 6 steps): 17 s on 16 vCPUs (AMD EPYC).", "r²SCAN single point with band energies, 2 runs (36 atoms, 24 k-points): 8 s (bands at 5 k-points) and 12 s (bands at 63 k-points) on 16 vCPUs (AMD EPYC).", "r²SCAN+SOC single point with band energies (36 atoms, 16 k-points, bands at 12 k-points): 30 s on 16 vCPUs (AMD EPYC).", "Together these used 27 vCPU-minutes."]}}